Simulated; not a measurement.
{"formula": "Ir4CuB3", "space_group": "Pmmm", "property": "optical response and colour of a metal", "method": {"name": "r²SCAN", "program": "dft", "known_error": "In our tests on 21 metals, its reflectance near 633 nm missed the measured one by 4 percentage points in the median, but by 19 to 28 in copper, TiN and AuAl₂, and in an earlier test by 38 in VN."}, "notes": ["The spectrum is that of independent particles, without local fields or spin–orbit coupling. The free electrons' damping isn't calculated, but taken as 0.1 eV. The transitions between bands are smeared by 0.1 eV, and their lifetimes, which would smooth peaks and dips, are left out.", "A reflectance is a flat surface's at normal incidence, and the colour is that of its mirror reflection in daylight. They and ε are means over polarisations. The film is free-standing and has that mean ε, and the sunlight is AM1.5G. The sphere is far smaller than the wavelength, and a value for a range is a mean over photon energy. The dip is the lowest clear local minimum from 390 to 750 nm, and its place is only rough.", "The lowest plasmon is taken as the first energy at which ε₁ rises through zero with an ε₂ under 2, or under 5 if that zero is sharp."], "structure": {"cell": {"a": 2.793, "b": 2.825, "c": 22.863}, "sites": [["Ir", "2q", 0, 0, 0.3083], ["Ir", "2r", 0, 0.5, 0.4196], ["Ir", "2s", 0.5, 0, 0.1956], ["Ir", "2t", 0.5, 0.5, 0.0818], ["Cu", "1a", 0, 0, 0], ["Cu", "1d", 0.5, 0, 0.5], ["B", "2q", 0, 0, 0.119], ["B", "2r", 0, 0.5, 0.2398], ["B", "2s", 0.5, 0, 0.3797]], "relaxed_in": "r²SCAN", "starting_structure": "a calculated one, made by putting other elements into a structure from the Materials Project or the Crystallography Open Database and relaxing it with the learned potential PET-OMat"}, "values": {"unscreened_plasma_energy_of_free_electrons_eV": 5.3, "least_unscreened_plasma_energy_over_polarisations_eV": 2.64, "polarisation_of_plasmon_and_onset": "along b", "lowest_plasmon_eV": null, "interband_onset_eV": null, "reflectance_percent": {"450 nm": 47, "550 nm": 46, "633 nm": 46, "650 nm": 46}, "permittivity_at_633_nm": {"ε1": 5.7, "ε2": 15}, "dip_in_reflectance": {"wavelength_nm": 520, "reflectance_percent": 44}, "interband_ε2": {"0.5 eV": 43, "0.75 eV": 29, "1 eV": 23, "1.25 eV": 17, "1.5 eV": 17, "2 eV": 15, "3 eV": 17, "5 eV": 10}, "colour_CIELAB": {"L*": 73, "a*": 2, "b*": -1, "C*": 3}, "sunlight_absorbed_by_an_opaque_piece_percent": 44, "daylight_through_a_10_nm_film_percent": 27, "width_of_hyperbolic_range_eV": 0.0, "absorption_of_a_small_sphere_in_water_um2_per_um3": {"400 to 700 nm": 12, "700 to 1350 nm": 6.8}, "mean_interband_ε2_from_800_to_2500_nm": 24}, "ground_state": {"method": "r²SCAN", "program": "dft", "energy_above_hull_meV_per_atom": 8, "magnetic_order": "none"}, "notes_on_the_results": {"notes": ["The free electrons' plasma energy is 5.30 eV (5.8 along a, 6.6 along b and 2.6 along c). The plasmon is given for light polarised along b, where the crystal conducts best. That polarisation's ε₁ first rises through zero at 1.96 eV, but with an ε₂ of 13 that is too damped to count as a plasmon. That polarisation has no plasmon up to 24 eV.", "For light polarised along b, the ε₂ of the transitions between bands is already over 1 at 0.3 eV, the lowest energy that is looked at, so no onset is given.", "At 633 nm, depending on the polarisation, it reflects 46% along a, 47% along b and 45% along c, a contrast of 3 points by the unrounded values.", "The absorption of a small sphere of it in water has no strong, clear peak between 0.5 and 5 eV, but rises to 45 μm² per μm³ by 5 eV. The sphere's plasmon needs ε₁ near −3.5 and a small ε₂.", "From 4.08 eV to 5.50 eV, ε₁ is negative for one polarisation and positive for another, and that is the widest of several such stretches. But to count as hyperbolic it has to be larger in size than ε₂ in both, and no such range is 0.05 eV wide. Within that stretch it comes nearest at 4.64 eV, where ε is 2.7 + 12i along a, 0.57 + 10i along b and −1.0 + 11i along c."]}, "run_times": {"this_property": ["r²SCAN single point with independent-particle optics (16 atoms, 338 k-points, 200 bands, k·p interpolation between the k-points): 6.6 min on 4 vCPUs (AMD EPYC)."]}}